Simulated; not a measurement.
{"material": "amorphous As₄₇Se₅₃", "family": "selector and phase-change alloys", "design": {"base": "As", "second": "Se", "second_percent": 53, "third": null, "third_percent": 0, "fourth": null, "fourth_percent": 0}, "nominal_atomic_percent": {"As": 47.0, "Se": 53.0}, "method": "One cell of this glass, which learned potentials quenched from the melt and DFT then relaxed. One cell's values scatter about the glass's. The melts were cooled under a load, which was chosen to bring six trial glasses near their measured densities. So fast a quench leaves more disorder than a real glass has, and the composition may really crystallise or unmix. VASP then calculated the cells in r²SCAN+rVV10 at one k-point, without spin. A cell counts as relaxed if no force is over 0.15 eV/Å. A learned potential proposes how the ions follow a strain or a field, and directions in which it slides are pinned. That can leave one cell's modulus a fifth too high. The moduli are Voigt's averages, an upper bound. Neighbours are counted within 0.4 Å of the sum of their covalent radii but not across four-membered rings, and their means are over the atoms. The mean bond length averages each kind of bond's median. The formation energy is from the elements' crystals and molecules, whose runs had their own cutoff and k-meshes, with no correction. The electrons' responses are plain r²SCAN's. The spectrum is of independent electrons on a finer mesh, with the empty bands raised by HSE06's shift. Tauc's line is fitted where α is 100,000 to 400,000 per cm. The index is at 1550 nm, from that spectrum alone. The index leaves out the defects' absorption, below the Tauc gap or under 0.25 eV in r²SCAN. A nearly gapless cell's index can be a fifth from the others'.", "check_against_measurements": {"summary": "Against measurements on chalcogenide films and glasses, this method's mean error, and its root-mean-square error in a change, were: density 3% low and 4% (32 cases, and 1 with no value); Young's modulus 14% low and 20% (32 cases); index 7% high and 11% (18 cases); dielectric constant κ 4% high and 24% (8 cases, and 2 with no value); Tauc gap 22% low and 29% (27 cases). Over amorphous materials of all sorts, they were 1% high and 2% for 50 bond lengths, and 1% high and 13% for 53 coordination numbers. Between like materials the Tauc gap did no better than predicting no change. There were too few cases to judge dielectric constant κ. No formation energy or thermal conductivity was compared.", "properties": {"density": {"bar": "met", "least_change_taken_as_resolved": "10%"}, "Young's modulus": {"bar": "missed, with an error in a change of 20%, against a bar of 13% and 44% for predicting no change", "least_change_taken_as_resolved": "22%"}, "refractive index": {"bar": "missed, with an error in a change of 11%, against a bar of 3.5% and 22% for predicting no change", "least_change_taken_as_resolved": "13%"}, "mean bond length": {"bar": "missed, with an error in a change of 2.7% among films, against a bar of 2% and 22% for predicting no change", "least_change_taken_as_resolved": "4%"}, "mean coordination number": {"bar": "missed, with an error in a change of 13% (15% among films), against a bar of 10% and 69% for predicting no change", "least_change_taken_as_resolved": "17%"}}, "failed": {"Tauc gap, between like materials": "an error in a change of 29%, against a bar of 9% and 24% for predicting no change"}}, "atoms_in_the_cell": {"As": 46, "Se": 52}, "density_g_per_cm3": 4.327, "youngs_modulus_gpa": 12.362, "mean_coordination": 2.469, "mean_bond_length_angstrom": 2.435, "formation_energy_ev_per_atom": -0.025, "static_dielectric_constant": 9.764, "refractive_index": 2.835, "tauc_gap_ev": 1.555, "bulk_modulus_gpa": 13.033, "shear_modulus_gpa": 4.606, "electronic_dielectric_constant": 7.625, "hse06_gap_between_levels_at_gamma_ev": 1.674, "failures": [], "structure_from_the_learned_potential": {"cubic_cell_side_angstrom": 14.183, "positions_angstrom": {"As": [[12.447, 12.376, 10.045], [8.812, 12.335, 10.476], [2.274, 2.426, 9.929], [13.4, 2.692, 2.834], [9.365, 5.221, 8.76], [13.395, 10.424, 2.488], [1.742, 4.75, 10.623], [11.432, 5.866, 11.76], [5.923, 11.898, 5.523], [8.317, 11.643, 4.891], [8.416, 9.927, 1.973], [6.085, 4.146, 8.015], [0.428, 5.94, 2.095], [3.983, 8.311, 6.781], [8.006, 12.238, 1.201], [8.127, 6.007, 3.758], [5.713, 1.649, 2.058], [13.688, 2.189, 11.587], [0.504, 6.85, 7.86], [13.336, 7.69, 14.08], [14.102, 0.348, 7.673], [7.251, 2.693, 0.397], [10.112, 11.08, 0.558], [6.548, 1.578, 5.674], [4.49, 10.143, 11.133], [7.413, 12.763, 8.374], [2.896, 10.754, 3.492], [2.162, 8.971, 13.233], [7.039, 6.743, 0.282], [10.816, 0.424, 12.478], [11.422, 11.919, 2.466], [12.66, 13.116, 13.273], [3.575, 4.667, 2.521], [9.735, 3.159, 2.892], [3.414, 7.904, 1.813], [2.71, 13.689, 1.75], [4.721, 0.97, 12.33], [2.479, 5.891, 0.638], [12.825, 8.828, 5.469], [1.662, 9.999, 8.601], [5.568, 5.252, 5.858], [12.579, 2.565, 5.16], [9.418, 7.436, 6.464], [9.299, 4.837, 12.517], [3.098, 1.116, 6.45], [5.782, 11.656, 12.616]], "Se": [[9.101, 13.097, 6.664], [6.395, 10.713, 7.632], [10.59, 10.831, 9.973], [10.742, 9.456, 6.452], [10.511, 1.511, 4.461], [1.998, 9.548, 6.185], [8.296, 13.428, 3.262], [3.32, 6.06, 6.195], [13.603, 10.047, 0.108], [11.866, 2.485, 13.093], [4.894, 3.203, 4.784], [7.965, 3.107, 6.852], [2.272, 3.054, 7.62], [11.365, 0.349, 10.117], [10.337, 5.925, 4.807], [5.217, 0.765, 7.524], [4.563, 2.74, 10.699], [5.188, 13.251, 10.856], [7.689, 10.547, 11.59], [12.845, 12.464, 7.673], [2.106, 13.534, 7.778], [7.122, 6.165, 8.816], [2.847, 11.377, 1.104], [7.993, 6.827, 12.233], [12.468, 13.814, 1.4], [2.246, 10.864, 11.721], [11.74, 4.302, 2.145], [5.179, 6.556, 2.802], [13.085, 6.496, 6.053], [13.743, 8.856, 8.849], [0.949, 4.133, 3.687], [3.184, 8.164, 9.079], [9.095, 3.581, 10.496], [10.551, 7.005, 9.825], [0.41, 0.136, 12.552], [4.065, 2.977, 0.893], [13.921, 0.562, 5.271], [7.091, 1.25, 12.659], [11.137, 7.818, 13.114], [9.315, 1.632, 1.07], [9.078, 6.631, 1.61], [4.276, 8.057, 12.392], [12.047, 8.52, 3.157], [0.514, 7.616, 12.097], [1.442, 7.792, 3.25], [2.674, 13.072, 4.104], [0.825, 3.887, 12.689], [7.618, 8.051, 4.999], [5.054, 13.718, 1.182], [6.705, 9.149, 0.459], [5.247, 10.201, 3.966], [13.897, 5.056, 9.283]]}}, "structure_relaxed_by_dft": {"cubic_cell_side_angstrom": 14.258, "positions_angstrom": {"As": [[12.487, 12.468, 10.02], [8.857, 12.391, 10.498], [2.287, 2.468, 9.984], [13.265, 2.588, 2.735], [9.449, 5.183, 8.81], [13.369, 10.357, 2.534], [1.758, 4.82, 10.672], [11.433, 5.883, 11.812], [6.02, 12.016, 5.537], [8.401, 11.665, 4.88], [8.487, 9.979, 1.95], [6.202, 4.038, 8.096], [0.381, 5.901, 2.325], [4.147, 8.43, 7.113], [8.015, 12.291, 1.213], [8.081, 6.116, 3.768], [5.818, 1.857, 1.988], [13.791, 2.165, 11.641], [0.462, 6.911, 7.831], [13.429, 7.68, 14.083], [14.128, 0.391, 7.636], [7.419, 2.637, 0.235], [10.129, 11.168, 0.49], [6.55, 1.64, 5.588], [4.582, 10.149, 11.237], [7.542, 12.935, 8.332], [2.932, 10.909, 3.486], [2.238, 8.949, 13.317], [6.974, 6.841, 0.315], [10.938, 0.357, 12.517], [11.462, 11.934, 2.427], [12.838, 13.076, 13.204], [3.614, 4.8, 2.52], [9.705, 3.098, 2.87], [3.168, 8.025, 2.226], [2.747, 13.871, 1.854], [4.755, 0.87, 12.349], [2.385, 6.118, 0.812], [12.905, 8.717, 5.36], [1.535, 10.176, 8.56], [5.688, 5.258, 6.03], [12.606, 2.532, 5.105], [9.424, 7.59, 6.483], [9.31, 4.859, 12.626], [3.058, 1.211, 6.472], [5.925, 11.694, 12.64]], "Se": [[9.365, 12.899, 6.716], [6.374, 10.92, 7.723], [10.622, 10.914, 9.895], [10.904, 9.506, 6.384], [10.493, 1.487, 4.486], [2.25, 9.717, 6.259], [8.332, 13.48, 3.287], [3.568, 6.103, 6.819], [13.713, 10.038, 0.154], [11.957, 2.428, 13.139], [4.889, 3.283, 4.804], [8.045, 3.019, 6.85], [2.32, 3.156, 7.687], [11.372, 0.349, 10.116], [10.252, 5.961, 4.888], [5.218, 0.754, 7.431], [4.588, 2.691, 10.745], [5.247, 13.243, 10.849], [7.769, 10.533, 11.546], [12.932, 12.554, 7.646], [2.091, 13.719, 7.833], [7.219, 6.136, 8.77], [2.893, 11.586, 1.126], [7.905, 6.768, 12.323], [12.636, 13.708, 1.298], [2.353, 10.9, 11.891], [11.697, 4.355, 2.256], [5.084, 6.743, 3.007], [13.026, 6.396, 6.121], [13.711, 8.968, 8.66], [0.991, 3.796, 3.413], [2.969, 8.354, 9.244], [9.09, 3.592, 10.606], [10.545, 7.017, 9.881], [0.491, 0.128, 12.634], [4.325, 3.334, 0.777], [13.967, 0.544, 5.227], [7.154, 1.059, 12.683], [11.237, 7.872, 13.133], [9.425, 1.532, 1.037], [9.026, 6.717, 1.609], [4.368, 8.052, 12.508], [12.015, 8.444, 3.096], [0.519, 7.761, 12.072], [1.43, 7.46, 3.84], [2.734, 13.197, 4.201], [0.789, 3.954, 12.701], [7.64, 8.191, 4.967], [5.078, 13.962, 1.242], [6.713, 9.278, 0.458], [5.277, 10.329, 3.994], [13.974, 5.181, 9.359]]}}, "run_times": ["melt and quench on a learned NEP in LAMMPS, and an anneal on PET-MAD-S 1.6, 6 runs (98 to 102 atoms): 699 to 1,343 s each on 4 vCPUs (AMD EPYC, Intel Xeon).", "r²SCAN+rVV10 relaxation in VASP, 6 runs (98 to 102 atoms): 625 to 914 s each on 16 vCPUs (AMD EPYC, Intel Xeon).", "r²SCAN response to a field in VASP, 4 runs (98 to 102 atoms): 1,065 to 1,779 s each on 16 vCPUs (AMD EPYC, Intel Xeon).", "r²SCAN+rVV10 force constants in VASP, 4 runs (98 to 102 atoms): 441 to 704 s each on 16 vCPUs (AMD EPYC).", "r²SCAN+rVV10 elastic constants in VASP, 6 runs (98 to 102 atoms): 592 to 1,325 s each on 16 vCPUs (AMD EPYC, Intel Xeon).", "HSE06 levels in VASP, 4 runs (98 to 102 atoms): 174 to 189 s each on 16 vCPUs (AMD EPYC, Intel Xeon).", "r²SCAN optical spectrum in VASP, 4 runs (98 to 102 atoms): 357 to 457 s each on 16 vCPUs (Intel Xeon)."]}